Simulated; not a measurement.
{"formula": "NdAg2Ge2", "space_group": "I4/mmm", "property": "Raman spectrum", "method": {"name": "harmonic modes at Γ, from force constants by perturbation theory in r²SCAN", "program": "Our DFT code, with our own scripts for the modes and their symmetries", "known_error": "In our tests on 8 metals, half of 23 measured Raman lines were met within 2.1%, but three were 13 to 15% off."}, "notes": ["Only a few kinds of bond are examined in naming a mode's motion, so it may also stretch others.", "The lines' areas aren't calculated.", "The k-points can move a metal's low modes far: in our tests a denser mesh raised one by half in one metal, and made a large imaginary one real in another.", "Our tests of these vibrations against measurement had no crystal with a partly filled 4f shell in the core.", "The remaining notes are on the crystal's structure and ground state.", "Nd is calculated as trivalent, with its 4f electrons held in the core, so their moment and levels are left out. Its PAW file is pslibrary's, regenerated with an added f projector that was set by agreement with VASP."], "caution": "Some of these results are doubtful; see the notes after them.", "structure": {"cell": {"a": 4.285, "c": 11.049}, "sites": [["Nd", "2a", 0, 0, 0], ["Ag", "4d", 0, 0.5, 0.25], ["Ge", "4e", 0, 0, 0.39]], "relaxed_in": "r²SCAN", "starting_structure": "a calculated one from the Materials Project"}, "values": {"lines_allowed_by_symmetry": 4, "strongest_line_cm-1": null, "strongest_line_percent_of_area": null, "strongest_line_efficiency_1e-9_per_cm_per_sr": null, "total_efficiency_1e-9_per_cm_per_sr": null, "lines": [{"frequency_cm-1": 68, "symmetry": "Eg", "kinetic_energy_and_motion": "Ag 58%, Ge 42%"}, {"frequency_cm-1": 90, "symmetry": "B1g", "kinetic_energy_and_motion": "Ag 100%"}, {"frequency_cm-1": 179, "symmetry": "Eg", "kinetic_energy_and_motion": "Ge 58%, Ag 42%"}, {"frequency_cm-1": 266, "symmetry": "A1g", "kinetic_energy_and_motion": "Ge 100%; stretches Ge–Ge"}], "optical_modes_by_where_symmetry_allows_them": {"Raman": "A1g + B1g + 2Eg", "infrared": "2A2u + 2Eu"}}, "ground_state": {"method": "r²SCAN", "program": "our DFT code", "energy_above_hull_meV_per_atom": 0, "magnetic_order_without_4f_moments": "none"}, "notes_on_the_results": {"notes": ["In r²SCAN the crystal has no gap, so any laser would be in resonance.", "A separate calculation of its harmonic spectrum, by frozen waves, found no imaginary mode at its own wavevectors."]}, "run_times": {"this_property": ["Our DFT code, r²SCAN DFPT Γ-point phonons with their ground state (5 atoms, 864 k-points): 2.4 min on 16 vCPUs (Intel Xeon)."]}}